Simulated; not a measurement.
{"formula": "Ba2Au2Ga", "space_group": "C2/m", "property": "Bader charges", "method": {"name": "r²SCAN, with Bader's analysis of the density", "program": "our DFT code", "known_error": "In our tests on over 100 crystals, our DFT code's and VASP's mean charges of an element differed by 0.01 e in the median, and by about 0.3 e at most, in perchlorates, where our DFT code's match a calculation with all the electrons."}, "notes": ["Sites are numbered by element in the order of the structure's list, and are given only where an element's atoms differ by 0.05 e or more.", "A Bader charge is not an oxidation state: in a salt it's usually smaller, and in an alloy it also counts how the atoms share the space.", "Our own script averages the atoms' charges, and gives any maximum of the density on a bond between two like atoms of a non-metal or metalloid to those atoms.", "Electrons between the atoms, as in an electride, count as an atom's unless the density has a maximum there.", "The values leave out spin–orbit coupling."], "values": {"mean_charges_e": {"Ba": 1.25, "Au": -1.15, "Ga": -0.19}, "charges_of_unlike_sites_e": {"Ba1": 1.2, "Ba2": 1.29, "Au1": -1.07, "Au2": -1.23}, "mean_basin_volumes_Å3": {"Ba": 29.6, "Au": 35.5, "Ga": 24.8}}, "structure": {"cell": {"a": 12.284, "b": 4.564, "c": 12.257, "beta": 115.64}, "sites": [["Ba", "4i", 0.0923, 0, 0.3999], ["Ba", "4i", 0.3007, 0, 0.8601], ["Au", "4i", 0.0379, 0, 0.904], ["Au", "4i", 0.3705, 0, 0.3667], ["Ga", "4i", 0.4344, 0, 0.1784]], "relaxed_in": "r²SCAN", "starting_structure": "a calculated one from the Alexandria database"}, "ground_state": {"method": "r²SCAN", "program": "our DFT code", "energy_above_hull_meV_per_atom": 69, "magnetic_order": "none"}, "run_times": {"this_property": ["Our DFT code, r²SCAN single point with Bader charges (10 atoms, 384 k-points): 17 s on 16 vCPUs (AMD EPYC)."]}}